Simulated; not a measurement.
{"formula": "BaLaAl", "space_group": "Cmcm", "property": "orbital make-up of the electronic states", "method": {"name": "r²SCAN, with Löwdin's projections of the states", "program": "our DFT code", "known_error": "In our tests on 61 crystals, our DFT code and VASP agreed within 0.05 eV on a centre and 1 point on a share nine times in ten, but another choice of orbitals often changes a share by 10 to 60% of itself, and typically moves a centre by 0.1 eV, or by 0.3 for an early metal's d and 0.7 for a metal's p."}, "notes": ["Our DFT code projects the states on free atoms' orbitals, made orthogonal by Löwdin's method, and our own script averages over energy, so counts and shares are approximate.", "A shell's centre is the mean energy of the middle 80% of its filled states, over all its element's atoms, and its marks are the means around their 10% and 90% points. Its count includes its share of the bonds, so a formally empty shell has one too.", "Energies are from the Fermi level, and states are counted down to −12 eV, or −17 for Ba 5p, La 5d and Al 3p. A shell may have gaps between its marks, so its centre is a mean and needn't be a level. Weight in a distant band can pull a mark far out, and the centre too.", "Densities of states are of both spins, and are converged to about 5%, except beside narrow peaks and in dips. Those at the Fermi level are averaged over about 0.1 eV, so beside a steep edge they take in its tail.", "The rest of the states lies in shells that aren't named, such as most elements' outer s, or in no orbital, as between the atoms. Most metals' empty p shells aren't projected on, so their neighbours' counts and shares take in part of that weight.", "The empty d shell of Ba is projected on for the shares, and not for the counts.", "The d shells of Ba and La are wide enough to take in part of the neighbours' states, so their weight in the filled states and at the Fermi level can be too high.", "The f shell of La is empty in the free atom, so its count is mixed in from other states, and its weight in the filled states and at the Fermi level depends much on the projection.", "These states are calculated without spin–orbit coupling, which would split Ba 5p."], "caution": "The crystal's structure or ground state is in some doubt; see the notes after the results.", "structure": {"cell": {"a": 4.693, "b": 24.451, "c": 4.396}, "sites": [["Ba", "4c", 0, 0.1785, 0.25], ["La", "4c", 0, 0.4362, 0.25], ["Al", "4c", 0, 0.032, 0.25]], "relaxed_in": "r²SCAN", "starting_structure": "a calculated one from the Alexandria database"}, "values": {"filled_shells": {"Ba 5p": {"electrons_per_atom": 6.0, "centre_eV": -14.64, "lower_mark_eV": -14.8, "upper_mark_eV": -14.5}, "La 5d": {"electrons_per_atom": 2.3, "centre_eV": -1.12, "lower_mark_eV": -4.2, "upper_mark_eV": -0.2}, "La 4f": {"electrons_per_atom": 0.1, "centre_eV": -0.84, "lower_mark_eV": -3.1, "upper_mark_eV": -0.2}, "Al 3p": {"electrons_per_atom": 2.3, "centre_eV": -1.42, "lower_mark_eV": -4.3, "upper_mark_eV": -0.3}}, "states_at_the_fermi_level_per_eV_per_atom": 0.81, "mean_states_per_eV_per_atom_in_ranges_from_the_fermi_level": {"−1.5 to 0 eV": 1.06, "−0.3 to 0 eV": 0.95, "0 to 0.3 eV": 0.9, "0 to 1.5 eV": 1.33}, "shares_at_the_fermi_level_percent": {"Ba 5d": 37, "La 5d": 34, "Al 3p": 15, "La 4f": 3, "the rest": 11}, "states_at_the_fermi_level_per_eV_per_atom_of_its_element": {"Ba 5d": 0.9, "La 5d": 0.82, "La 4f": 0.067, "Al 3p": 0.37}}, "ground_state": {"method": "r²SCAN", "program": "our DFT code", "energy_above_hull_meV_per_atom": 76, "magnetic_order": "antiferromagnetic"}, "notes_on_the_results": {"notes": ["Within 1.5 eV of the Fermi level the density of states, per eV and atom and averaged over about 0.1 eV, is highest (1.61) at +1.25 eV. Within 1.5 eV of the Fermi level it is lowest (0.75) at −0.05 eV.", "The remaining notes are on the crystal's structure and ground state.", "Only some starts reach its moments, and DFT often gives such a metal moments that the real one lacks, so this one's may not be real."]}, "run_times": {"this_property": ["Our DFT code, r²SCAN single point with density of states, 4 runs (12 atoms, 192 k-points, 630-point k-mesh for the density of states, spin-polarised): 2.3 to 4.8 min each on 16 vCPUs (AMD EPYC), summing to 15 min.", "Of these, the runs added for the analysis of the shells (methods run: r²SCAN) used 1.9 vCPU-hours.", "Of these, the runs added for the analysis of the Fermi level (methods run: r²SCAN) used 2.2 vCPU-hours.", "A calculation may also rest on runs that weren't added for it."]}}